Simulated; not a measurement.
{"step": "Co(Me-amd)2* → Co(CH3NC(CH3)NCH2)(Me-amd)* + H*", "abbreviations": {"Me-amd": "N,N'-dimethylacetamidinate, C4H9N2"}, "face": "CoSi₂(110)", "about": "Part of a network of reactions for the thermal atomic layer deposition of CoSi2 on itself. The slab was cut from the crystal at rev-vdW-DF2's lattice (a = 5.349 Å), and is 7.6 Å thick, with its lowest 60% of atoms held and Co and Si outermost. In rev-vdW-DF2 its surface energy is 16% above that of the lowest face that was tried, (111), at chemical potentials midway between those of the film's equilibria with its two neighbouring solids. In rev-vdW-DF2's tests of this slab with Cl, CO and an adatom, a finer k-mesh than the energies' moved an energy of adsorption by up to 0.03 eV (1.8%), a wider cell (where the site was the same) by 0.02 eV (1.3%), and more held layers by 0.03 eV (1.8%), where the percentages are of those energies' mean size.", "method": "Plane-wave PAW DFT in our DFT code. rev-vdW-DF2 made the structures and vibrations, from starts that learned potentials proposed, and r²SCAN+rVV10, optB88-vdW and RPBE are single points on those structures. optB88-vdW is close kin to rev-vdW-DF2, so their agreement shows little, and RPBE has no dispersion, so it binds large fragments too weakly. A star marks what is adsorbed. Each fragment is alone in its cell on a clean face, where a film that grows is crowded and rough. Energies are electronic, with no zero-point energy unless they say so. The slab is Co40Si80, with its lowest 72 atoms held, in a cell of 1.62 nm² by 25 Å, with a dipole correction. Its k-mesh is 2×2 shifted for structures and 2×2 shifted for energies, which are extrapolated from a Gaussian smearing of 0.2 eV. Each energy had a search for lower electronic states. rev-vdW-DF2's also tested for a magnet, and the other methods have spin only where it found one. Wavenumbers are with the slab held still, so by the reduced mass the stretch of a bond to one of its atoms is too low, by up to about half where that atom is much the lighter. Reactants and products are each at their lowest found, and apart, from runs that aren't among those timed here. For a metal complex that any cycle doses, a whole silane, H2, O2, O3 and N2O, that is only among the forms in which it lands from the gas. Free molecules and solids were relaxed in rev-vdW-DF2 too, in cells and meshes of their own, and each method has one cutoff for them and the slab. Atoms count as bonded within 1.22 times the sum of their covalent radii plus 0.1 Å, and hollows of different stacking aren't told apart.", "search": "The learned potential PET-MAD began 18 scans and 40 guesses with the bonds half made, and refined the lowest, which it also tried at 24 other places. Another learned potential climbed from 32 copies of the lowest tops. DFT tried 3 of the lowest paths, and a lower one may exist. Moves between sites and conformers are taken to be faster than the step. One calculator jumped between all these structures, which is the likely cause of any warning on its trajectory's energy.", "known_errors": ["Against 15 barriers of small molecules on Ru, Rh, Ir and NiAl, derived from measurements (three are those of functionals that match molecular beams, one of them RPBE), the mean absolute error was 0.41 eV (46% of the mean size) in rev-vdW-DF2, 0.50 (55%) in r²SCAN+rVV10, 0.35 (39%) in optB88-vdW and 0.16 (18%) in RPBE. On average rev-vdW-DF2 put the 7 from the gas 0.56 eV (77%) too low, the 5 splittings on the surface 0.29 eV (31%) too low and the 3 recombinations 0.28 eV (22%) too high. In rev-vdW-DF2, 29 differences between them of over 0.2 eV (0.87 on average) were 58% off, and 86% had the right sign. So rev-vdW-DF2 missed our pass mark (0.2 eV and 25%, with differences under 50% off and 85% right in sign). RPBE met it. Trends between faces are barely tested. No measured case had a halogen, a precursor or a large ligand, or was on Mo or a silicide.", "In all 26 whole reactions that were checked against tabulated enthalpies (of metal halides, carbonyls and RuO₄), all four methods put the way from the gaseous precursor to the film too far uphill, by a mean 1.6 to 1.9 eV a molecule (47% to 57% of the mean size). Their spread doesn't show this error, and how it's shared among the steps is unknown.", "A random 162 steps were searched again on PET-MAD alone, about three times as hard and from another seed. In rev-vdW-DF2 its top was over 0.1 eV lower (about 14% of a typical barrier) in 24, and that much higher in 11. Only 10 of the lower ones were converged saddles that lead to the products, and those were at most 0.5 eV lower.", "As a test of the program alone, VASP made r²SCAN+rVV10 single points on the same structures for 1099 steps of smaller fragments without spin. Its barriers differed from our DFT code's by a mean 0.004 eV (0.6% of their mean size), and by at most 0.03."], "outcome": "The top is a saddle that was converged on DFT's forces, with a negative curvature along its mode. DFT relaxations from its two sides gave the structures before and after it. Those could stop at 0.05 eV/Å, so either may be a shelf and no true minimum.", "top_above_the_reactants_eV": {"rev-vdW-DF2": 0.98, "r²SCAN+rVV10": 0.92, "optB88-vdW": 1.15, "RPBE": 1.04, "range": "0.23 eV, 22% of their mean size (0.23 eV without RPBE)"}, "top_above_the_free_molecule_eV": {"rev-vdW-DF2": -2.53, "r²SCAN+rVV10": -2.85, "optB88-vdW": -2.35, "RPBE": 0.53, "range": "3.38 eV, 164% of their mean size (0.50 eV without RPBE)", "signs": "differ, but only by RPBE's"}, "reaction_energy_eV": {"rev-vdW-DF2": -0.41, "r²SCAN+rVV10": -0.5, "optB88-vdW": -0.39, "RPBE": -0.8, "range": "0.41 eV, 78% of their mean size (0.11 eV without RPBE)", "signs": "agree"}, "rates": {"about": "By transition-state theory, at kT/h over the highest in free energy of the top and the two sides, with no tunnelling, diffusion or count of equivalent paths. Where two fragments meet, a constant is per site, and is to be multiplied by both coverages. The adsorbate's atoms vibrate harmonically on a rigid slab, with imaginary modes and those under 50 cm⁻¹ raised to that, which understates the entropy of what is loosely bound.", "°C": [200, 300, 400], "forward": {"rev-vdW-DF2_zero_point_change_to_the_top_eV": -0.13, "rev-vdW-DF2_prefactor_over_the_top_at_300_°C_per_s": "7.4e+12", "log10_rate_constant_per_s": {"rev-vdW-DF2": [3.7, 5.3, 6.5], "r²SCAN+rVV10": [4.4, 5.9, 7.0], "optB88-vdW": [1.9, 3.9, 5.3], "RPBE": [3.1, 4.8, 6.1], "range": [2.5, 2.0, 1.7], "range_without_RPBE": [2.5, 2.0, 1.7]}}, "backward": {"rev-vdW-DF2_zero_point_change_to_the_top_eV": -0.03, "rev-vdW-DF2_prefactor_over_the_top_at_300_°C_per_s": "3.7e+12", "log10_rate_constant_per_s": {"rev-vdW-DF2": [-1.9, 0.6, 2.4], "r²SCAN+rVV10": [-2.3, 0.3, 2.2], "optB88-vdW": [-3.5, -0.7, 1.3], "RPBE": [-6.7, -3.3, -0.9], "range": [4.8, 3.9, 3.3], "range_without_RPBE": [1.6, 1.3, 1.1]}}, "from_the_gas": {"about": "Of an ideal gas that is trapped at every collision, and then either leaves or takes this step, on 15 sites a nm².", "collisions_per_site_and_s_at_10_Pa": [5300.0, 4800.0, 4500.0], "log10_chance_per_collision": {"rev-vdW-DF2": [0.0, 0.0, 0.0], "r²SCAN+rVV10": [0.0, 0.0, 0.0], "optB88-vdW": [0.0, 0.0, 0.0], "RPBE": [-17.1, -16.1, -15.4], "range": [17.1, 16.1, 15.4], "range_without_RPBE": [0.0, 0.0, 0.0]}}}, "in_rev-vdW-DF2": {"apart": {"Co(Me-amd)2*": "Co to 1 Co and 1 Si; N to 1 Si (×2); C to 1 Co; N to 1 Co", "Co(CH3NC(CH3)NCH2)(Me-amd)*": "Co to 2 Co and 2 Si; N to 1 Co (×2); N to 1 Si (×2)", "H*": "H to 1 Co and 1 Si"}, "along_the_path": {"before": {"eV_against_the_top_on_the_structures_mesh": -0.65, "parting_C13–H16_Å": 1.11, "bonded": "Co to 1 Co and 1 Si; N to 1 Si (×3); N to 1 Co"}, "top": {"eV_against_the_top_on_the_structures_mesh": 0.0, "parting_C13–H16_Å": 1.47, "bonded": "Co to 1 Co and 1 Si; N to 1 Si (×3); C to 1 Co; H to 1 Co; N to 1 Co"}, "after": {"eV_against_the_top_on_the_structures_mesh": -0.61, "parting_C13–H16_Å": 2.43, "bonded": "Co to 1 Co and 1 Si; N to 1 Si (×3); C to 1 Co; H to 1 Co and 1 Si; N to 1 Co"}}, "at_the_top": {"bonds_to_the_slab_Å": {"Co1–Si(s)": [2.5], "Co1–Co(s)": [2.56], "N6–Si(s)": [2.02], "N12–Si(s)": [1.92], "C13–Co(s)": [2.13], "H16–Co(s)": [1.51], "N21–Co(s)": [1.98], "N27–Si(s)": [1.96]}, "own_bonds_Å": {"Co1–N6": 1.97, "C2–N6": 1.47, "Co1–C7": 1.93, "N6–C7": 1.39, "C7–C8": 1.49, "Co1–N12": 2.02, "C7–N12": 1.4, "N12–C13": 1.49, "Co1–N21": 1.94, "C17–N21": 1.47, "Co1–C22": 2.02, "N21–C22": 1.37, "C22–C23": 1.5, "Co1–N27": 2.01, "C22–N27": 1.4, "N27–C28": 1.47}, "bader_charge_e": -1.23, "bader_charges_e": {"Co1": 0.63, "C2": 0.31, "N6": -1.23, "C7": 0.64, "C8": 0.03, "N12": -1.24, "C13": 0.14, "C17": 0.31, "N21": -1.04, "C22": 0.72, "C23": 0.03, "N27": -1.26, "C28": 0.28}, "work_function_eV": {"clean": 5.1, "with_it": 3.27}, "d_band_centre_of_the_bonded_atoms_when_clean_eV": -1.15, "largest_move_of_a_slab_atom_Å": 0.33, "wavenumbers_cm-1": "848i 62 83 93 107 114 119 142 157 173 174 178 195 215 226 237 249 260 267 303 352 357 369 376 391 397 416 431 467 487 515 518 528 535 578 635 750 785 850 903 920 988 994 1001 1014 1080 1084 1088 1098 1100 1110 1117 1127 1195 1219 1260 1289 1329 1342 1358 1364 1387 1390 1395 1407 1411 1414 1418 1424 1425 1430 1433 1438 1445 1448 1979 2891 2904 2906 2919 2921 2948 2959 2967 2969 2985 2993 3001 3008 3019 3026 3056 3072", "structure_Å": "Co1 0.00 0.00 1.85; C2 0.89 2.79 2.78; H3 0.23 3.48 2.22; H4 0.41 2.53 3.73; H5 1.84 3.31 2.96; N6 1.14 1.60 1.95; C7 1.71 0.51 2.58; C8 2.42 0.55 3.90; H9 1.88 1.17 4.63; H10 3.43 0.98 3.75; H11 2.53 -0.46 4.31; N12 1.95 -0.48 1.61; C13 2.50 -1.79 2.03; H14 3.47 -1.62 2.54; H15 1.81 -2.26 2.75; H16 2.87 -3.08 1.44; C17 -2.33 1.71 2.89; H18 -3.43 1.68 2.89; H19 -2.02 2.66 2.43; H20 -1.96 1.66 3.93; N21 -1.83 0.59 2.08; C22 -1.71 -0.61 2.73; C23 -2.33 -0.87 4.07; H24 -3.37 -0.52 4.05; H25 -2.33 -1.94 4.31; H26 -1.81 -0.34 4.88; N27 -1.20 -1.61 1.90; C28 -0.91 -2.88 2.57; H29 -0.25 -3.49 1.94; H30 -1.84 -3.46 2.71; H31 -0.41 -2.71 3.54; Co(s) -1.71 0.77 0.11; Si(s) 0.54 1.62 0.03; Si(s) 2.81 -0.14 -0.07; Co(s) 2.80 -2.51 0.05; Si(s) -1.74 -1.55 0.02"}}, "notes": ["Whatever has over nine atoms other than H is in a wider cell than the rest. Each energy is taken against its own cell's clean slab."], "doubts": ["Some of these results are doubtful; see the notes after them."], "notes_on_the_results": {"doubts": ["Each method takes the free molecule at its own lowest spin, with 1 unpaired electron in rev-vdW-DF2, but 3 in r²SCAN+rVV10. On the surface they all began from rev-vdW-DF2's spin, so one that favours another may bind it too weakly, by up to several tenths of an eV."]}, "run_times": ["a search for a fragment's poses with the learned potential PET-MAD (151 atoms): 4,709 s on 16 vCPUs (AMD EPYC).", "a search for a step's saddles with the learned potential PET-MAD (151 atoms): 2,344 s on 16 vCPUs (Intel Xeon).", "rev-vdW-DF2 search for a saddle and its ends in our DFT code, with the learned potential PET-MAD choosing the steps (151 atoms): 1,533 s on 16 vCPUs (AMD EPYC).", "rev-vdW-DF2 relaxation of a slab in our DFT code (120 atoms): 55 s on 16 vCPUs (AMD EPYC).", "rev-vdW-DF2 single point on a slab in our DFT code, with a search for lower electronic states, 3 runs (120 to 151 atoms): 35 to 584 s each on 16 vCPUs (AMD EPYC, Intel Xeon).", "r²SCAN+rVV10 single point on a slab in our DFT code, with a search for lower electronic states, 2 runs (120 to 151 atoms): 182 to 339 s each on 16 vCPUs (AMD EPYC, Intel Xeon).", "optB88-vdW single point on a slab in our DFT code, with a search for lower electronic states, 2 runs (120 to 151 atoms): 44 to 52 s each on 16 vCPUs (AMD EPYC, Intel Xeon).", "RPBE single point on a slab in our DFT code, with a search for lower electronic states, 2 runs (120 to 151 atoms): 52 to 92 s each on 16 vCPUs (AMD EPYC, Intel Xeon).", "searches for saddles and their ends with a learned potential, and not DFT (151 atoms): 28 s on one shared H100.", "rev-vdW-DF2 force constants of an adsorbate by finite differences in our DFT code, 6 runs (151 atoms): 779 to 1,593 s each on 16 vCPUs (AMD EPYC, Intel Xeon)."]}